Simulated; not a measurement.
{"series": "A free film of a compound in the phase monoclinic (P2₁/c) with (001) faces, 8 layers of cations thick, at its crystal's own lattice, bare", "what_changes": "the compound", "about": "These values are gathered from the members' own records, and the series may have further members that aren't given here. A pair of members is compared in the methods that have both. The methods disagree on it if two put it in opposite orders, each by more than any stated margin, and it's otherwise too close to tell if one is within that margin. Signs are counted likewise. A percentage is null where the mean size is within the margin. Agreement between methods doesn't show that they're right.", "quantities": [{"quantity": "the mean surface energy of its two faces, in J/m²", "methods_and_checks": ["Single points, in VASP unless another code is named, on r²SCAN+rVV10 structures that the learned potential PET-MAD searched, at 0 K with static nuclei. One-shot HSE06 is HSE06's energy and levels on r²SCAN+rVV10's orbitals, without self-consistency. r²SCAN+rVV10's bare surface energies, as means over Wulff shapes, against 17 measured on oxides, nearly all by calorimetry on powders: 28% off on average (our mark is 25%), and 7 are too large in size; the changes between them are 79% off (mark 50%), and 37 of 49 go the right way. This missed our marks. The measurements disagree too: monoclinic ZrO2 has 3.45 J/m² by its heat of solution (Radha et al., 2009), and 1.93 by that of adsorbing water (Drazin and Castro, 2015). r²SCAN+rVV10's shifts of the outer atoms, against 18 from diffraction on TiO2, Al2O3, MgO and ZnO: 64% off on average (our mark is 40%), and 12 are too large in size; 16 of 18 have the right sign. This missed our marks. A search with twice the effort, from another seed, found a lower form, by over 0.02 J/m², in 0 of 40 bare films that keep their phase. The largest gain was 0.00 J/m², or 0% of their mean surface energy. The records give the forms so found, but a film with no such start may have missed as much."], "members": [{"member": "HfO2", "r²SCAN+rVV10": 2.039, "r²SCAN": 1.773, "PBEsol": 1.702, "LDA": 1.985, "one-shot HSE06": 1.621, "HSE06": 1.616}, {"member": "ZrO2", "r²SCAN+rVV10": 1.833, "r²SCAN": 1.584, "PBEsol": 1.551, "LDA": 1.846, "one-shot HSE06": 1.479, "HSE06": 1.479}, {"member": "Hf0.5Zr0.5O2", "r²SCAN+rVV10": 1.931, "r²SCAN": 1.674, "PBEsol": 1.622, "LDA": 1.908, "one-shot HSE06": 1.546, "HSE06": 1.544}], "agreement": {"margin": 0.02, "all methods": {"on_each_member's_sign": {"agree": 3, "disagree": 0}, "on_each_pair's_order": {"agree": 3, "disagree": 0}}, "r²SCAN against r²SCAN+rVV10": {"on_each_member's_sign": {"agree": 3, "disagree": 0}, "on_each_pair's_order": {"agree": 3, "disagree": 0}, "mean_difference": -0.257, "mean_absolute_difference_as_percent_of_the_mean_size": 13.3, "mean_absolute_difference_in_changes_between_members_as_percent_of_their_mean_size": 8.3}, "PBEsol against r²SCAN+rVV10": {"on_each_member's_sign": {"agree": 3, "disagree": 0}, "on_each_pair's_order": {"agree": 3, "disagree": 0}, "mean_difference": -0.309, "mean_absolute_difference_as_percent_of_the_mean_size": 16.0, "mean_absolute_difference_in_changes_between_members_as_percent_of_their_mean_size": 26.7}, "LDA against r²SCAN+rVV10": {"on_each_member's_sign": {"agree": 3, "disagree": 0}, "on_each_pair's_order": {"agree": 3, "disagree": 0}, "mean_difference": -0.0213, "mean_absolute_difference_as_percent_of_the_mean_size": 1.6, "mean_absolute_difference_in_changes_between_members_as_percent_of_their_mean_size": 32.5}, "one-shot HSE06 against r²SCAN+rVV10": {"on_each_member's_sign": {"agree": 3, "disagree": 0}, "on_each_pair's_order": {"agree": 3, "disagree": 0}, "mean_difference": -0.386, "mean_absolute_difference_as_percent_of_the_mean_size": 19.9, "mean_absolute_difference_in_changes_between_members_as_percent_of_their_mean_size": 31.1}, "HSE06 against r²SCAN+rVV10": {"on_each_member's_sign": {"agree": 3, "disagree": 0}, "on_each_pair's_order": {"agree": 3, "disagree": 0}, "mean_difference": -0.388, "mean_absolute_difference_as_percent_of_the_mean_size": 20.1, "mean_absolute_difference_in_changes_between_members_as_percent_of_their_mean_size": 33.5}}}, {"quantity": "the film's energy over the compound's usual crystal, in meV per cation", "methods_and_checks": ["Single points, in VASP unless another code is named, on r²SCAN+rVV10 structures that the learned potential PET-MAD searched, at 0 K with static nuclei. One-shot HSE06 is HSE06's energy and levels on r²SCAN+rVV10's orbitals, without self-consistency. r²SCAN+rVV10's bare surface energies, as means over Wulff shapes, against 17 measured on oxides, nearly all by calorimetry on powders: 28% off on average (our mark is 25%), and 7 are too large in size; the changes between them are 79% off (mark 50%), and 37 of 49 go the right way. This missed our marks. The measurements disagree too: monoclinic ZrO2 has 3.45 J/m² by its heat of solution (Radha et al., 2009), and 1.93 by that of adsorbing water (Drazin and Castro, 2015). r²SCAN+rVV10's shifts of the outer atoms, against 18 from diffraction on TiO2, Al2O3, MgO and ZnO: 64% off on average (our mark is 40%), and 12 are too large in size; 16 of 18 have the right sign. This missed our marks. A search with twice the effort, from another seed, found a lower form, by over 0.02 J/m², in 0 of 40 bare films that keep their phase. The largest gain was 0.00 J/m², or 0% of their mean surface energy. The records give the forms so found, but a film with no such start may have missed as much."], "members": [{"member": "HfO2", "r²SCAN+rVV10": 419.4, "r²SCAN": 364.7, "PBEsol": 350.0, "LDA": 408.4, "one-shot HSE06": 333.4, "HSE06": 332.5}, {"member": "ZrO2", "r²SCAN+rVV10": 383.9, "r²SCAN": 331.7, "PBEsol": 324.9, "LDA": 386.7, "one-shot HSE06": 309.9, "HSE06": 309.9}, {"member": "Hf0.5Zr0.5O2", "r²SCAN+rVV10": 401.3, "r²SCAN": 347.9, "PBEsol": 336.9, "LDA": 396.3, "one-shot HSE06": 321.1, "HSE06": 320.6}], "agreement": {"margin": 3.0, "all methods": {"on_each_member's_sign": {"agree": 3, "disagree": 0}, "on_each_pair's_order": {"agree": 3, "disagree": 0}}, "r²SCAN against r²SCAN+rVV10": {"on_each_member's_sign": {"agree": 3, "disagree": 0}, "on_each_pair's_order": {"agree": 3, "disagree": 0}, "mean_difference": -53.4, "mean_absolute_difference_as_percent_of_the_mean_size": 13.3, "mean_absolute_difference_in_changes_between_members_as_percent_of_their_mean_size": 7.0}, "PBEsol against r²SCAN+rVV10": {"on_each_member's_sign": {"agree": 3, "disagree": 0}, "on_each_pair's_order": {"agree": 3, "disagree": 0}, "mean_difference": -64.3, "mean_absolute_difference_as_percent_of_the_mean_size": 16.0, "mean_absolute_difference_in_changes_between_members_as_percent_of_their_mean_size": 29.3}, "LDA against r²SCAN+rVV10": {"on_each_member's_sign": {"agree": 3, "disagree": 0}, "on_each_pair's_order": {"agree": 3, "disagree": 0}, "mean_difference": -4.4, "mean_absolute_difference_as_percent_of_the_mean_size": 1.6, "mean_absolute_difference_in_changes_between_members_as_percent_of_their_mean_size": 38.9}, "one-shot HSE06 against r²SCAN+rVV10": {"on_each_member's_sign": {"agree": 3, "disagree": 0}, "on_each_pair's_order": {"agree": 3, "disagree": 0}, "mean_difference": -80.1, "mean_absolute_difference_as_percent_of_the_mean_size": 19.9, "mean_absolute_difference_in_changes_between_members_as_percent_of_their_mean_size": 33.8}, "HSE06 against r²SCAN+rVV10": {"on_each_member's_sign": {"agree": 3, "disagree": 0}, "on_each_pair's_order": {"agree": 3, "disagree": 0}, "mean_difference": -80.5, "mean_absolute_difference_as_percent_of_the_mean_size": 20.1, "mean_absolute_difference_in_changes_between_members_as_percent_of_their_mean_size": 36.3}}}, {"quantity": "the film's gap, in eV", "methods_and_checks": ["Single points, in VASP unless another code is named, on r²SCAN+rVV10 structures that the learned potential PET-MAD searched, at 0 K with static nuclei. One-shot HSE06 is HSE06's energy and levels on r²SCAN+rVV10's orbitals, without self-consistency. The crystals' ionisation energies in HSE06, one-shot or self-consistent, against 9 from photoemission on oxides and GaN: 7% off on average (our mark is 10%), and 3 are too large in size; the changes between them are 71% off (mark 50%), and 24 of 27 go the right way. This missed our marks. A search with twice the effort, from another seed, found a lower form, by over 0.02 J/m², in 0 of 40 bare films that keep their phase. The largest gain was 0.00 J/m², or 0% of their mean surface energy. The records give the forms so found, but a film with no such start may have missed as much. One-shot gaps are wider than self-consistent ones by 10% in TiO2, 32% in CeO2, and within 5% of them in our other compounds that had both."], "members": [{"member": "HfO2", "r²SCAN+rVV10": 4.18, "one-shot HSE06": 5.39, "HSE06": 5.25}, {"member": "ZrO2", "r²SCAN+rVV10": 3.95, "one-shot HSE06": 5.15, "HSE06": 5.03}, {"member": "Hf0.5Zr0.5O2", "r²SCAN+rVV10": 3.8, "one-shot HSE06": 5.01, "HSE06": 4.89}], "agreement": {"margin": 0.05, "all methods": {"on_each_member's_sign": {"agree": 3, "disagree": 0}, "on_each_pair's_order": {"agree": 3, "disagree": 0}}, "one-shot HSE06 against r²SCAN+rVV10": {"on_each_member's_sign": {"agree": 3, "disagree": 0}, "on_each_pair's_order": {"agree": 3, "disagree": 0}, "mean_difference": 1.21, "mean_absolute_difference_as_percent_of_the_mean_size": 30.3, "mean_absolute_difference_in_changes_between_members_as_percent_of_their_mean_size": 2.6}, "HSE06 against r²SCAN+rVV10": {"on_each_member's_sign": {"agree": 3, "disagree": 0}, "on_each_pair's_order": {"agree": 3, "disagree": 0}, "mean_difference": 1.08, "mean_absolute_difference_as_percent_of_the_mean_size": 27.2, "mean_absolute_difference_in_changes_between_members_as_percent_of_their_mean_size": 5.3}}}, {"quantity": "the crystal's ionisation energy through the film's faces, as their mean, in eV", "methods_and_checks": ["Single points, in VASP unless another code is named, on r²SCAN+rVV10 structures that the learned potential PET-MAD searched, at 0 K with static nuclei. One-shot HSE06 is HSE06's energy and levels on r²SCAN+rVV10's orbitals, without self-consistency. The crystals' ionisation energies in HSE06, one-shot or self-consistent, against 9 from photoemission on oxides and GaN: 7% off on average (our mark is 10%), and 3 are too large in size; the changes between them are 71% off (mark 50%), and 24 of 27 go the right way. This missed our marks. A search with twice the effort, from another seed, found a lower form, by over 0.02 J/m², in 0 of 40 bare films that keep their phase. The largest gain was 0.00 J/m², or 0% of their mean surface energy. The records give the forms so found, but a film with no such start may have missed as much. One-shot gaps are wider than self-consistent ones by 10% in TiO2, 32% in CeO2, and within 5% of them in our other compounds that had both."], "members": [{"member": "HfO2", "r²SCAN+rVV10": 7.75, "one-shot HSE06": 8.49, "HSE06": 8.47}, {"member": "ZrO2", "r²SCAN+rVV10": 7.6, "one-shot HSE06": 8.33, "HSE06": 8.32}, {"member": "Hf0.5Zr0.5O2", "r²SCAN+rVV10": 7.66, "one-shot HSE06": 8.4, "HSE06": 8.38}], "agreement": {"margin": 0.05, "all methods": {"on_each_member's_sign": {"agree": 3, "disagree": 0}, "on_each_pair's_order": {"agree": 3, "disagree": 0}}, "one-shot HSE06 against r²SCAN+rVV10": {"on_each_member's_sign": {"agree": 3, "disagree": 0}, "on_each_pair's_order": {"agree": 3, "disagree": 0}, "mean_difference": 0.737, "mean_absolute_difference_as_percent_of_the_mean_size": 9.6, "mean_absolute_difference_in_changes_between_members_as_percent_of_their_mean_size": 6.7}, "HSE06 against r²SCAN+rVV10": {"on_each_member's_sign": {"agree": 3, "disagree": 0}, "on_each_pair's_order": {"agree": 3, "disagree": 0}, "mean_difference": 0.72, "mean_absolute_difference_as_percent_of_the_mean_size": 9.4, "mean_absolute_difference_in_changes_between_members_as_percent_of_their_mean_size": 0.0}}}, {"quantity": "the mean surface stress, in N/m", "methods_and_checks": ["Single points, in VASP unless another code is named, on r²SCAN+rVV10 structures that the learned potential PET-MAD searched, at 0 K with static nuclei. One-shot HSE06 is HSE06's energy and levels on r²SCAN+rVV10's orbitals, without self-consistency. It hasn't been checked against measurements. A search with twice the effort, from another seed, found a lower form, by over 0.02 J/m², in 0 of 40 bare films that keep their phase. The largest gain was 0.00 J/m², or 0% of their mean surface energy. The records give the forms so found, but a film with no such start may have missed as much."], "members": [{"member": "HfO2", "r²SCAN+rVV10": 3.6}, {"member": "ZrO2", "r²SCAN+rVV10": 3.7}, {"member": "Hf0.5Zr0.5O2", "r²SCAN+rVV10": 3.56}]}]}